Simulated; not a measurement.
{"formula": "Zr3S", "space_group": "Cmcm", "property": "surface energy and work function", "of": {"face": "(0 1 0)", "termination": "S, with 2 Zr at 0.92 Å beneath it as cut"}, "method": {"name": "r²SCAN on a slab", "program": "dft", "known_error": "In our r²SCAN tests, work functions were 0.2 eV too low on average and up to 0.7 (37 faces of 16 crystals), and five elements' mean surface energies within 21% of measurement; compounds' are untested."}, "notes": ["The surface stress is rough: in our test on one face of a metal, it went from 0.8 to 1.9 N/m with the mesh and the thickness.", "The cut breaks 26.0 Zr–S (2.83 to 2.84 Å) and 26.0 Zr–Zr (2.99 to 3.53 Å) bonds per nm², for the two new faces together.", "The slab is bare and stoichiometric. A learned potential (PET-OMat) chose its cut and starting positions, from which r²SCAN relaxed it. A reconstruction may have been missed, and no other thickness was tried."], "caution": "The crystal's structure or ground state is in some doubt; see the notes after the results.", "structure": {"cell": {"a": 3.634, "b": 10.164, "c": 8.474}, "sites": [["Zr", "4c", 0, 0.057, 0.25], ["Zr", "8f", 0, 0.3603, 0.046], ["S", "4c", 0, 0.7702, 0.25]], "relaxed_in": "r²SCAN", "starting_structure": "a calculated one from the Alexandria database", "slab": {"atoms": 24, "thickness_A": 15.2, "surface_cell": {"a": 3.63, "b": 8.47, "gamma": 90.0}}}, "values": {"surface_energy_J_per_m2": 1.39, "work_function_eV": 3.58, "tensile_surface_stress_averaged_over_directions_N_per_m": 3.6, "outer_atoms_move_out_from_slab_middle_A": {"S": -0.19}}, "ground_state": {"method": "r²SCAN", "program": "dft", "energy_above_hull_meV_per_atom": 28, "magnetic_order": "none"}, "notes_on_the_results": {"notes": ["The remaining notes are on the crystal's structure and ground state.", "Learned potentials relaxed some other structures of this formula and put them higher, and DFT didn't calculate them, so one may still be lower."]}, "run_times": {"this_property": ["The learned potential PET-OMat, first guess at the structure, which DFT may not use (8 atoms): 9 s on 4 vCPUs (Intel Xeon).", "The learned potential PET-OMat, screening and relaxations of candidate slabs, 3 runs (at most 112 atoms): from 28 s (1 face) to 2.3 min (14 faces) on 16 vCPUs, summing to 3.3 min.", "r²SCAN relaxation in a fixed cell, 4 runs (cell with vacuum): from 29 s (24 atoms, 50 k-points, 6 steps) to 80 s (32 atoms, 40 k-points, 7 steps) on 16 vCPUs, summing to 3.3 min.", "r²SCAN single point, 2 runs: 65 s (8 atoms, 1,365 k-points) and 84 s (24 atoms, 105 k-points, cell with vacuum) on 4 vCPUs (Intel Xeon 6975P-C).", "r²SCAN single point, 6 runs: from 15 s (8 atoms, 1,512 k-points) to 75 s (32 atoms, 90 k-points, cell with vacuum) on 16 vCPUs (Intel Xeon), summing to 4.0 min.", "Together these used 3.0 vCPU-hours.", "These runs were for 4 cuts of its faces together."]}}